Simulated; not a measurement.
{"formula": "CoPaON", "space_group": "P4/mmm", "property": "optical response and colour of a metal", "method": {"name": "r²SCAN", "program": "dft", "known_error": "In our tests on 21 metals, its reflectance near 633 nm missed the measured one by 4 percentage points in the median, but by 19 to 28 in copper, TiN and AuAl₂, and in an earlier test by 38 in VN."}, "notes": ["The spectrum is that of independent particles, without local fields or spin–orbit coupling. The free electrons' damping isn't calculated, but taken as 0.1 eV. The transitions between bands are smeared by 0.1 eV, and their lifetimes, which would smooth peaks and dips, are left out.", "A reflectance is a flat surface's at normal incidence, and the colour is that of its mirror reflection in daylight. They and ε are means over polarisations. The film is free-standing and has that mean ε, and the sunlight is AM1.5G. The sphere is far smaller than the wavelength, and a value for a range is a mean over photon energy.", "These are the figures of the magnetic order that is given, and can change much with that order. The plasma energy and colour can be far off if the moments are false. Correlation, which makes the electrons of a narrow f band heavier, is left out, so the real plasma energies are probably lower. r²SCAN misplaces the f levels of Pa, so the transitions from or to them are unreliable.", "The lowest plasmon is taken as the first energy at which ε₁ rises through zero with an ε₂ under 2, or under 5 if that zero is sharp. The strongest peak of energy loss can lie far higher. Over 8 eV ε₁ often grazes zero, so the plasmon can be many eV wide, and another zero could have counted. Its energy hasn't been tested against measurement.", "The remaining notes are on the crystal's structure and ground state.", "Few compounds of Pa have been made, so a missing competing phase is likelier than usual.", "DFT can miss strong correlation in the 5f bands of protactinium, so the real states at the Fermi level may be quite different.", "r²SCAN can give a metal moments that are too large, or that the real one lacks, and can choose the wrong order."], "structure": {"cell": {"a": 3.401, "c": 4.416}, "sites": [["Co", "1a", 0, 0, 0], ["Pa", "1d", 0.5, 0.5, 0.5], ["O", "1c", 0.5, 0.5, 0], ["N", "1b", 0, 0, 0.5]], "relaxed_in": "r²SCAN", "starting_structure": "a calculated one from the Open Quantum Materials Database"}, "values": {"unscreened_plasma_energy_of_free_electrons_eV": 3.2, "polarisation_of_plasmon_and_onset": "across c", "lowest_plasmon_eV": 15.12, "interband_onset_eV": null, "reflectance_percent": {"450 nm": 33, "550 nm": 35, "633 nm": 30, "650 nm": 30}, "permittivity_at_633_nm": {"ε1": 9.1, "ε2": 5.8}, "interband_ε2": {"0.5 eV": 3.7, "0.75 eV": 4.7, "1 eV": 4.5, "1.25 eV": 4.0, "1.5 eV": 4.0, "2 eV": 6.0, "3 eV": 8.3, "5 eV": 3.8}, "colour_CIELAB": {"L*": 64, "a*": -3, "b*": 1, "C*": 3}, "sunlight_absorbed_by_an_opaque_piece_percent": 66, "daylight_through_a_10_nm_film_percent": 45, "width_of_hyperbolic_range_eV": null, "absorption_of_a_small_sphere_in_water_um2_per_um3": {"400 to 700 nm": 11, "700 to 1350 nm": 7.8}, "mean_interband_ε2_from_800_to_2500_nm": 4.2}, "ground_state": {"method": "r²SCAN", "program": "dft", "energy_above_hull_meV_per_atom": 692, "magnetic_order": "antiferromagnetic"}, "notes_on_the_results": {"notes": ["The free electrons' plasma energy is 3.20 eV (3.5 across c and 2.5 along c). The plasmon is given for light polarised across c, where the crystal conducts best. That polarisation's ε₁ first rises through zero at 1.06 eV, but with an ε₂ of 5.0 that is too damped to count as a plasmon. The lowest zero that is sharp, or has little loss, is the plasmon at 15.12 eV.", "Up to 8 eV, the mean ε₂ of the transitions between bands has local peaks of 8.8 at 2.4 eV, 9.7 at 4.2 eV and 8.6 at 6.6 eV. For light polarised across c, the ε₂ of the transitions between bands is already over 1 at 0.3 eV, the lowest energy that is looked at, so no onset is given. A clear window, in which it stays under 1 just above the plasmon, is looked for only where the plasmon lies under 5 eV.", "At 633 nm, depending on the polarisation, it reflects 30% across c and 32% along c, a contrast of 3 points by the unrounded values.", "Between 0.5 and 5 eV, a small sphere of it in water absorbs with its most prominent peak at 4.72 eV, where its cross-section for each volume is 52 μm² per μm³ and ε is −0.49 + 5.9i for the polarisation that absorbs most. The sphere's plasmon needs ε₁ near −3.5 and a small ε₂.", "From 7.33 eV to 8 eV, the highest that is looked at, ε₁ is negative for one polarisation and positive for another, and that is the widest of several such stretches. But to count as hyperbolic it has to be larger in size than ε₂ in both, and no such range is 0.05 eV wide. Within that stretch it comes nearest at 7.84 eV, where ε is −0.87 + 4.9i across c and 2.9 + 8.0i along c.", "The order of its spins splits polarisations that the structure makes alike, so its contrast between polarisations and any hyperbolic range may owe something to that order, and aren't given as values."]}, "run_times": {"this_property": ["r²SCAN single point with independent-particle optics (8 atoms, 2,048 k-points, 67 empty bands, k·p interpolation between the k-points, spin-polarised): 29 min on 16 vCPUs (Intel Xeon)."]}}